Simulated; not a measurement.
{"formula": "C15H15FN4O4", "space_group": "P-1", "property": "band gap", "method": {"name": "HSE06, without phonons or spin–orbit coupling, but for the values that name the coupling", "program": "dft", "known_error": "In our tests on crystals of molecules or rare-gas atoms, HSE06's gap was 2 to 4.6 eV narrower than our G₀W₀'s and 3.8 narrower than one measured band gap, though 0.3 above one edge of absorption."}, "notes": ["Coordinates of k are in the reciprocal axes of the conventional cell."], "structure": {"cell": {"a": 8.561, "b": 9.576, "c": 10.354, "alpha": 105.56, "beta": 108.34, "gamma": 106.46}, "sites": [["C", "2i", 0.0011, 0.2755, 0.353], ["C", "2i", 0.0337, 0.1099, 0.8074], ["C", "2i", 0.0814, 0.406, 0.6233], ["C", "2i", 0.0903, 0.1674, 0.9605], ["C", "2i", 0.104, 0.6779, 0.4178], ["C", "2i", 0.1318, 0.5938, 0.1759], ["C", "2i", 0.1578, 0.9904, 0.2953], ["C", "2i", 0.1558, 0.1503, 0.7468], ["C", "2i", 0.2266, 0.7751, 0.5615], ["C", "2i", 0.2691, 0.2659, 0.0536], ["C", "2i", 0.3101, 0.8835, 0.8294], ["C", "2i", 0.31, 0.4359, 0.5245], ["C", "2i", 0.3308, 0.2516, 0.8433], ["C", "2i", 0.3723, 0.7804, 0.4285], ["C", "2i", 0.3922, 0.3109, 0.9956], ["H", "2i", -0.0179, 0.383, 0.8815], ["H", "2i", 0.0047, 0.8636, -0.0069], ["H", "2i", 0.1152, 0.106, 0.6282], ["H", "2i", 0.2379, 0.6316, 0.1408], ["H", "2i", 0.0884, 0.4679, 0.1539], ["H", "2i", 0.2528, 0.9435, 0.8941], ["H", "2i", 0.311, 0.3084, 0.1722], ["H", "2i", 0.3249, 0.5071, 0.4595], ["H", "2i", 0.3891, 0.5084, 0.6418], ["H", "2i", 0.4278, 0.9695, 0.8331], ["H", "2i", 0.3965, 0.0626, 0.3053], ["H", "2i", 0.3516, 0.3399, 0.4901], ["H", "2i", 0.3468, 0.7996, 0.8726], ["H", "2i", 0.4806, 0.8086, 0.395], ["H", "2i", 0.4683, 0.6101, 0.9339], ["O", "2i", 0.052, 0.2622, 0.2543], ["O", "2i", 0.1959, 0.5004, 0.7471], ["O", "2i", 0.2091, 0.0554, 0.429], ["O", "2i", 0.2673, -0.0016, 0.2286], ["N", "2i", 0.1227, 0.3683, 0.5004], ["N", "2i", 0.1772, 0.7989, 0.6759], ["N", "2i", 0.2016, 0.6832, 0.3342], ["N", "2i", 0.3935, 0.8379, 0.5685], ["F", "2i", 0.4495, 0.2968, 0.786]], "relaxed_in": "r²SCAN+rVV10", "starting_structure": "a measured one from the Crystallography Open Database"}, "values": {"band_gap_eV": 4.07, "gap_type": "indirect", "valence_top_at": "zone-boundary point k = (0, 0, 0.5)", "conduction_bottom_at": "zone-boundary point k = (−0.5, 0.5, 0.5)", "least_direct_gap_eV": 4.11, "least_direct_gap_at": "zone-boundary point k = (−0.5, 0.5, 0.5)", "band_gap_with_spin_orbit_eV": 4.07}, "ground_state": {"method": "r²SCAN+rVV10", "program": "dft", "energy_above_hull_meV_per_atom": 214, "band_gap_eV": 3.25, "magnetic_order": "none"}, "notes_on_the_results": {"notes": ["Spin–orbit coupling doesn't change the gap in r²SCAN on this structure, and so is taken not to change HSE06's.", "The remaining notes are on the crystal's structure and ground state.", "Its volume ends 8% smaller than in the measured structure from which it began. The calculation leaves out thermal and zero-point expansion."]}, "run_times": {"this_property": ["HSE06 single point with band energies (78 atoms, 12 k-points, bands at 6 k-points): 53 s on 32 vCPUs (Intel Xeon).", "r²SCAN single point, 2 runs (78 atoms): 14 s (18 k-points) and 58 s (72 k-points) on 16 vCPUs (Intel Xeon).", "r²SCAN single point with band energies, 3 runs (78 atoms, 18 k-points): from 9 s (bands at 15 k-points) to 48 s (bands at 70 k-points) on 16 vCPUs, summing to 98 s.", "r²SCAN+SOC single point with band energies (78 atoms, 18 k-points, with a search for the band edges over many further k-points): 62 s on 16 vCPUs (Intel Xeon).", "Together these used 90 vCPU-minutes.", "Of these, the runs added for a study of the band edges with spin–orbit coupling (methods run: r²SCAN, r²SCAN+SOC) used 62 vCPU-minutes.", "A calculation may also rest on runs that weren't added for it."]}}